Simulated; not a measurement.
{"material": "amorphous Sc₀.₇Zr₀.₃O₁.₆₅ on 4H-SiC", "family": "amorphous insulators on GaN and silicon carbide", "design": {"channel": "4H-SiC", "host": "Sc", "guest": "Zr", "share": 0.3, "nitrogen": 0}, "what": "one periodic stack of partly crystallised Sc₀.₇Zr₀.₃O₁.₆₅ and 4H-SiC(0001), with two interfaces", "formula": "Sc26Zr11C120H24O73Si120", "method": "Quenched from the melt with the learned potential PET-MAD, and partly relaxed in r²SCAN with the channel's inner planes held. The barriers use this stack's line-up, HSE06 edges for the channel, and dielectric-dependent PBE0 edges for the vibrating glass. The channel is two mirrored halves, whose backs are capped with hydrogen and face each other across a gap.", "check_against_measurements": {"summary": "Barriers for holes were compared with 18 photoemission values from three groups, mostly of simple oxides on GaN. A change of insulator within one group's values was 0.63 eV off, against 1.03 eV for predicting no change, but among the metal oxides alone it was hardly better than predicting no change. Barriers for electrons failed the same check (1.6 eV off, no better than no change), and oxynitrides, the interface's own dipole and the other properties are unchecked.", "properties": {"barrier for holes": {"bar": "missed, with an error in a change of 0.63 eV, where 0.5 was allowed and predicting no change gives 1.03", "least_change_taken_as_resolved": "0.65 eV"}}, "failed": {"barrier for electrons": "an error in a change of 1.63 eV, against a bar of 0.50 and 1.60 for predicting no change"}}, "known_limit": "Against 12 measured cases on GaN and SiC, ten of this method's conduction edges were within about 0.8 eV, as often high as low. MgO's was about 3 eV too low, and that of an oxide of Al and Ti 1.5 eV too high. So a change in the barrier for electrons between insulators was no better than predicting none.", "caveats": ["By our own rule, a cell is partly crystallised if its cations' strongest Bragg peak is over half a perfect crystal's. Glassy ones have 0.15 to 0.4 of it, and some lie between.", "The hybrid's gaps of these glasses can miss those of real films by about 2 eV either way. Silica's is 9.9 eV against a measured 8.9 (Afanas'ev and Stesmans, 2000), and MgO's barriers on GaN are 2.3 eV for holes and 0.1 for electrons, against a measured 1.2 and 2.8 (Supardan and colleagues, 2019)."], "quench_ps": 13.8, "partly_crystallised": true, "strongest_bragg_peak_of_the_cations": 0.601, "barriers_ev": {"electrons": 0.492, "holes": 2.198}, "r2scan_gap_at_one_k_point_ev": 2.886, "largest_force_left_ev_angstrom": 0.051, "structure_from_learned_potential": {"lattice_angstrom": [[9.228, 5.328, 0.0], [-9.228, 5.328, 0.0], [0.0, 0.0, 43.641]], "sites_fractional": [["Si", 0.0082, 0.5073, 0.6281], ["Si", 0.1699, 0.8376, 0.6277], ["Si", 0.0062, 0.0066, 0.6285], ["Si", 0.1721, 0.3372, 0.6281], ["Si", 0.3382, 0.6703, 0.6276], ["Si", 0.3372, 0.1703, 0.6275], ["Si", 0.5029, 0.5033, 0.6273], ["Si", 0.6722, 0.8371, 0.6279], ["Si", 0.5023, 0.0028, 0.6285], ["Si", 0.6688, 0.3351, 0.6282], ["Si", 0.8367, 0.6717, 0.6293], ["Si", 0.8366, 0.1705, 0.6288], ["C", 0.1718, 0.6717, 0.6132], ["C", 0.337, 0.0035, 0.6136], ["C", 0.1711, 0.1706, 0.6135], ["C", 0.3361, 0.5029, 0.6132], ["C", 0.5049, 0.8377, 0.6141], ["C", 0.5034, 0.3361, 0.6135], ["C", 0.6704, 0.6703, 0.6135], ["C", 0.838, 0.0047, 0.6141], ["C", 0.6694, 0.1687, 0.614], ["C", 0.8371, 0.5036, 0.6148], ["C", 0.0024, 0.8376, 0.6142], ["C", 0.0037, 0.3368, 0.6144], ["Si", 0.1673, 0.6673, 0.5702], ["Si", 0.3339, 0.0005, 0.5703], ["Si", 0.1673, 0.1672, 0.5703], ["Si", 0.3335, 0.5003, 0.5702], ["Si", 0.5008, 0.8341, 0.5705], ["Si", 0.5006, 0.3337, 0.5702], ["Si", 0.6675, 0.6674, 0.5704], ["Si", 0.834, 0.0008, 0.5705], ["Si", 0.667, 0.1668, 0.5705], ["Si", 0.8338, 0.5007, 0.5708], ["Si", 0.9999, 0.8339, 0.5706], ["Si", 0.0004, 0.3338, 0.5706], ["C", 0.1667, 0.5, 0.5559], ["C", 0.3333, 0.8333, 0.5559], ["C", 0.1667, 1.0, 0.5559], ["C", 0.3333, 0.3333, 0.5559], ["C", 0.5, 0.6667, 0.5559], ["C", 0.5, 0.1667, 0.5559], ["C", 0.6667, 0.5, 0.5559], ["C", 0.8333, 0.8333, 0.5559], ["C", 0.6667, 1.0, 0.5559], ["C", 0.8333, 0.3333, 0.5559], ["C", 0.0, 0.6667, 0.5559], ["C", 0.0, 0.1667, 0.5559], ["Si", 0.1667, 0.5, 0.5126], ["Si", 0.3333, 0.8333, 0.5126], ["Si", 0.1667, 1.0, 0.5126], ["Si", 0.3333, 0.3333, 0.5126], ["Si", 0.5, 0.6667, 0.5126], ["Si", 0.5, 0.1667, 0.5126], ["Si", 0.6667, 0.5, 0.5126], ["Si", 0.8333, 0.8333, 0.5126], ["Si", 0.6667, 1.0, 0.5126], ["Si", 0.8333, 0.3333, 0.5126], ["Si", 0.0, 0.6667, 0.5126], ["Si", 0.0, 0.1667, 0.5126], ["C", 0.1667, 0.6667, 0.4981], ["C", 0.3333, 0.0, 0.4981], ["C", 0.1667, 0.1667, 0.4981], ["C", 0.3333, 0.5, 0.4981], ["C", 0.5, 0.8333, 0.4981], ["C", 0.5, 0.3333, 0.4981], ["C", 0.6667, 0.6667, 0.4981], ["C", 0.8333, 0.0, 0.4981], ["C", 0.6667, 0.1667, 0.4981], ["C", 0.8333, 0.5, 0.4981], ["C", 0.0, 0.8333, 0.4981], ["C", 0.0, 0.3333, 0.4981], ["Si", 0.1667, 0.6667, 0.4548], ["Si", 0.3333, 0.0, 0.4548], ["Si", 0.1667, 0.1667, 0.4548], ["Si", 0.3333, 0.5, 0.4548], ["Si", 0.5, 0.8333, 0.4548], ["Si", 0.5, 0.3333, 0.4548], ["Si", 0.6667, 0.6667, 0.4548], ["Si", 0.8333, 0.0, 0.4548], ["Si", 0.6667, 0.1667, 0.4548], ["Si", 0.8333, 0.5, 0.4548], ["Si", 0.0, 0.8333, 0.4548], ["Si", 0.0, 0.3333, 0.4548], ["C", 1.0, 0.5, 0.4406], ["C", 0.1667, 0.8333, 0.4406], ["C", 0.0, 0.0, 0.4406], ["C", 0.1667, 0.3333, 0.4406], ["C", 0.3333, 0.6667, 0.4406], ["C", 0.3333, 0.1667, 0.4406], ["C", 0.5, 0.5, 0.4406], ["C", 0.6667, 0.8333, 0.4406], ["C", 0.5, 1.0, 0.4406], ["C", 0.6667, 0.3333, 0.4406], ["C", 0.8333, 0.6667, 0.4406], ["C", 0.8333, 0.1667, 0.4406], ["Si", 1.0, 0.5, 0.3972], ["Si", 0.1667, 0.8333, 0.3972], ["Si", 0.0, 0.0, 0.3972], ["Si", 0.1667, 0.3333, 0.3972], ["Si", 0.3333, 0.6667, 0.3972], ["Si", 0.3333, 0.1667, 0.3972], ["Si", 0.5, 0.5, 0.3972], ["Si", 0.6667, 0.8333, 0.3972], ["Si", 0.5, 1.0, 0.3972], ["Si", 0.6667, 0.3333, 0.3972], ["Si", 0.8333, 0.6667, 0.3972], ["Si", 0.8333, 0.1667, 0.3972], ["C", 0.1667, 0.6667, 0.3827], ["C", 0.3333, 0.0, 0.3827], ["C", 0.1667, 0.1667, 0.3827], ["C", 0.3333, 0.5, 0.3827], ["C", 0.5, 0.8333, 0.3827], ["C", 0.5, 0.3333, 0.3827], ["C", 0.6667, 0.6667, 0.3827], ["C", 0.8333, 0.0, 0.3827], ["C", 0.6667, 0.1667, 0.3827], ["C", 0.8333, 0.5, 0.3827], ["C", 0.0, 0.8333, 0.3827], ["C", 0.0, 0.3333, 0.3827], ["H", 0.1667, 0.6667, 0.3582], ["H", 0.3333, 0.0, 0.3582], ["H", 0.1667, 0.1667, 0.3582], ["H", 0.3333, 0.5, 0.3582], ["H", 0.5, 0.8333, 0.3582], ["H", 0.5, 0.3333, 0.3582], ["H", 0.6667, 0.6667, 0.3582], ["H", 0.8333, 0.0, 0.3582], ["H", 0.6667, 0.1667, 0.3582], ["H", 0.8333, 0.5, 0.3582], ["H", 0.0, 0.8333, 0.3582], ["H", 0.0, 0.3333, 0.3582], ["Si", 0.9967, 0.5035, 0.0003], ["Si", 0.1719, 0.8378, 0.9988], ["Si", 0.9947, 0.0016, 0.9983], ["Si", 0.1606, 0.3364, 0.9992], ["Si", 0.3345, 0.6712, 0.9992], ["Si", 0.33, 0.1681, 0.9995], ["Si", 0.4993, 0.5009, 0.9989], ["Si", 0.6639, 0.8323, 0.9999], ["Si", 0.5019, 0.006, 0.001], ["Si", 0.6636, 0.3371, 0.9987], ["Si", 0.8337, 0.6705, 0.9999], ["Si", 0.8311, 0.1716, 0.0011], ["C", 0.1673, 0.6695, 0.0135], ["C", 0.3331, 0.0028, 0.0146], ["C", 0.1616, 0.1684, 0.013], ["C", 0.3324, 0.5021, 0.013], ["C", 0.4998, 0.8355, 0.0143], ["C", 0.4972, 0.3355, 0.0142], ["C", 0.6651, 0.6671, 0.014], ["C", 0.8299, 0.0015, 0.0138], ["C", 0.6667, 0.1724, 0.0147], ["C", 0.8308, 0.5032, 0.0142], ["C", 0.0025, 0.8376, 0.013], ["C", 0.9975, 0.3367, 0.015], ["Si", 0.167, 0.6674, 0.0573], ["Si", 0.333, 0.0004, 0.0576], ["Si", 0.1655, 0.1669, 0.057], ["Si", 0.3333, 0.5002, 0.0571], ["Si", 0.4999, 0.8334, 0.0576], ["Si", 0.4997, 0.3339, 0.0573], ["Si", 0.6661, 0.6663, 0.0575], ["Si", 0.8329, 0.0001, 0.0575], ["Si", 0.6667, 0.168, 0.0578], ["Si", 0.8325, 0.5004, 0.0575], ["Si", 0.001, 0.8343, 0.0571], ["Si", 0.9996, 0.3338, 0.0579], ["C", 0.1667, 0.5, 0.072], ["C", 0.3333, 0.8333, 0.072], ["C", 0.1667, 1.0, 0.072], ["C", 0.3333, 0.3333, 0.072], ["C", 0.5, 0.6667, 0.072], ["C", 0.5, 0.1667, 0.072], ["C", 0.6667, 0.5, 0.072], ["C", 0.8333, 0.8333, 0.072], ["C", 0.6667, 1.0, 0.072], ["C", 0.8333, 0.3333, 0.072], ["C", 0.0, 0.6667, 0.072], ["C", 0.0, 0.1667, 0.072], ["Si", 0.1667, 0.5, 0.1154], ["Si", 0.3333, 0.8333, 0.1154], ["Si", 0.1667, 1.0, 0.1154], ["Si", 0.3333, 0.3333, 0.1154], ["Si", 0.5, 0.6667, 0.1154], ["Si", 0.5, 0.1667, 0.1154], ["Si", 0.6667, 0.5, 0.1154], ["Si", 0.8333, 0.8333, 0.1154], ["Si", 0.6667, 1.0, 0.1154], ["Si", 0.8333, 0.3333, 0.1154], ["Si", 0.0, 0.6667, 0.1154], ["Si", 0.0, 0.1667, 0.1154], ["C", 0.1667, 0.6667, 0.1298], ["C", 0.3333, 0.0, 0.1298], ["C", 0.1667, 0.1667, 0.1298], ["C", 0.3333, 0.5, 0.1298], ["C", 0.5, 0.8333, 0.1298], ["C", 0.5, 0.3333, 0.1298], ["C", 0.6667, 0.6667, 0.1298], ["C", 0.8333, 0.0, 0.1298], ["C", 0.6667, 0.1667, 0.1298], ["C", 0.8333, 0.5, 0.1298], ["C", 0.0, 0.8333, 0.1298], ["C", 0.0, 0.3333, 0.1298], ["Si", 0.1667, 0.6667, 0.1731], ["Si", 0.3333, 0.0, 0.1731], ["Si", 0.1667, 0.1667, 0.1731], ["Si", 0.3333, 0.5, 0.1731], ["Si", 0.5, 0.8333, 0.1731], ["Si", 0.5, 0.3333, 0.1731], ["Si", 0.6667, 0.6667, 0.1731], ["Si", 0.8333, 0.0, 0.1731], ["Si", 0.6667, 0.1667, 0.1731], ["Si", 0.8333, 0.5, 0.1731], ["Si", 0.0, 0.8333, 0.1731], ["Si", 0.0, 0.3333, 0.1731], ["C", 1.0, 0.5, 0.1874], ["C", 0.1667, 0.8333, 0.1874], ["C", 0.0, 0.0, 0.1874], ["C", 0.1667, 0.3333, 0.1874], ["C", 0.3333, 0.6667, 0.1874], ["C", 0.3333, 0.1667, 0.1874], ["C", 0.5, 0.5, 0.1874], ["C", 0.6667, 0.8333, 0.1874], ["C", 0.5, 1.0, 0.1874], ["C", 0.6667, 0.3333, 0.1874], ["C", 0.8333, 0.6667, 0.1874], ["C", 0.8333, 0.1667, 0.1874], ["Si", 1.0, 0.5, 0.2308], ["Si", 0.1667, 0.8333, 0.2308], ["Si", 0.0, 0.0, 0.2308], ["Si", 0.1667, 0.3333, 0.2308], ["Si", 0.3333, 0.6667, 0.2308], ["Si", 0.3333, 0.1667, 0.2308], ["Si", 0.5, 0.5, 0.2308], ["Si", 0.6667, 0.8333, 0.2308], ["Si", 0.5, 1.0, 0.2308], ["Si", 0.6667, 0.3333, 0.2308], ["Si", 0.8333, 0.6667, 0.2308], ["Si", 0.8333, 0.1667, 0.2308], ["C", 0.1667, 0.6667, 0.2452], ["C", 0.3333, 0.0, 0.2452], ["C", 0.1667, 0.1667, 0.2452], ["C", 0.3333, 0.5, 0.2452], ["C", 0.5, 0.8333, 0.2452], ["C", 0.5, 0.3333, 0.2452], ["C", 0.6667, 0.6667, 0.2452], ["C", 0.8333, 0.0, 0.2452], ["C", 0.6667, 0.1667, 0.2452], ["C", 0.8333, 0.5, 0.2452], ["C", 0.0, 0.8333, 0.2452], ["C", 0.0, 0.3333, 0.2452], ["H", 0.1667, 0.6667, 0.2697], ["H", 0.3333, 0.0, 0.2697], ["H", 0.1667, 0.1667, 0.2697], ["H", 0.3333, 0.5, 0.2697], ["H", 0.5, 0.8333, 0.2697], ["H", 0.5, 0.3333, 0.2697], ["H", 0.6667, 0.6667, 0.2697], ["H", 0.8333, 0.0, 0.2697], ["H", 0.6667, 0.1667, 0.2697], ["H", 0.8333, 0.5, 0.2697], ["H", 0.0, 0.8333, 0.2697], ["H", 0.0, 0.3333, 0.2697], ["O", 0.4659, 0.138, 0.9036], ["O", 0.3405, 0.2128, 0.7859], ["O", 0.1058, 0.9978, 0.9002], ["Sc", 0.0449, 0.2859, 0.7566], ["Zr", 0.6592, 0.1166, 0.7567], ["Zr", 0.6532, 0.6364, 0.6956], ["O", 0.5134, 0.1101, 0.7867], ["O", 0.606, 0.4956, 0.7295], ["Sc", 0.393, 0.8635, 0.935], ["Sc", 0.6368, 0.1568, 0.876], ["Zr", 0.8435, 0.007, 0.695], ["O", 0.7902, 0.8141, 0.7842], ["O", 0.3441, 0.6805, 0.9608], ["O", 0.6632, 0.3297, 0.8509], ["O", 0.4432, 0.9983, 0.7276], ["O", 0.6713, 0.0163, 0.8462], ["O", 0.9016, 0.6966, 0.9042], ["O", 0.0219, 0.5153, 0.6658], ["O", 0.4223, 0.7343, 0.8403], ["Sc", 0.8561, 0.3697, 0.6935], ["Sc", 0.6033, 0.8264, 0.8731], ["O", 0.4545, 0.6339, 0.8981], ["O", 0.8331, 0.6759, 0.6669], ["Sc", 0.63, 0.7898, 0.7549], ["Sc", 0.808, 0.9801, 0.8171], ["Sc", 0.4426, 0.8308, 0.6993], ["O", 0.4955, 0.0031, 0.6667], ["O", 0.6658, 0.825, 0.9618], ["O", 0.3615, 0.1999, 0.7257], ["O", 0.8341, 0.1765, 0.9628], ["O", 0.3071, 0.3249, 0.9104], ["O", 0.7725, 0.8443, 0.9038], ["Sc", 0.4318, 0.4382, 0.8745], ["Sc", 0.024, 0.8483, 0.9373], ["Sc", 0.3172, 0.495, 0.9358], ["O", 0.8354, 0.1699, 0.6671], ["O", 0.994, 0.0655, 0.8465], ["O", 0.8046, 0.8228, 0.7218], ["Sc", 0.2022, 0.2008, 0.6971], ["Sc", 0.7931, 0.5002, 0.8788], ["O", 0.5073, 0.0086, 0.964], ["O", 0.9852, 0.4981, 0.9632], ["O", 0.184, 0.8406, 0.9603], ["O", 0.1675, 0.8398, 0.6648], ["O", 0.6636, 0.3202, 0.6659], ["Zr", 0.4921, 0.1652, 0.6968], ["O", 0.9087, 0.6367, 0.7825], ["O", 0.6094, 0.9708, 0.9079], ["O", 0.1191, 0.8798, 0.8481], ["Sc", 0.716, 0.6246, 0.8101], ["O", 0.6531, 0.3391, 0.9618], ["O", 0.2791, 0.8369, 0.792], ["O", 0.8924, 0.5522, 0.7172], ["O", 0.63, 0.9404, 0.7849], ["Zr", 0.0767, 0.744, 0.8123], ["O", 0.3403, 0.1727, 0.6655], ["Sc", 0.1529, 0.1518, 0.8116], ["O", 0.0172, 0.1088, 0.7251], ["O", 0.1486, 0.3517, 0.9618], ["O", 0.6204, 0.4196, 0.7857], ["Zr", 0.2429, 0.6223, 0.8716], ["Zr", 0.7858, 0.0017, 0.933], ["Zr", 0.0715, 0.7335, 0.7033], ["O", 0.8383, 0.6847, 0.9622], ["Sc", 0.4844, 0.2897, 0.9347], ["O", 0.6836, 0.8419, 0.666], ["O", 0.4461, 0.0581, 0.8449], ["O", 0.2989, 0.203, 0.853], ["Zr", 0.9622, 0.3569, 0.9313], ["Zr", 0.421, 0.3935, 0.7571], ["O", 0.1129, 0.9567, 0.7904], ["O", 0.3288, 0.1677, 0.9626], ["O", 0.2649, 0.3829, 0.7262], ["O", 0.2304, 0.696, 0.7148], ["Sc", 0.9235, 0.8389, 0.8682], ["O", 0.7331, 0.7975, 0.8432], ["O", 0.8177, 0.3414, 0.8998], ["O", 0.4949, 0.6001, 0.7773], ["O", 0.5101, 0.4867, 0.8315], ["O", 0.1499, 0.4962, 0.9097], ["O", 0.6871, 0.9909, 0.7242], ["O", 0.5099, 0.6976, 0.7158], ["O", 0.9707, 0.1036, 0.7843], ["Sc", 0.1203, 0.1893, 0.8846], ["O", 0.1126, 0.6076, 0.8388], ["O", 0.0141, 0.0265, 0.6664], ["O", 0.501, 0.5046, 0.96], ["O", 0.5091, 0.5068, 0.6645], ["Sc", 0.9697, 0.9301, 0.757], ["O", 0.6126, 0.4781, 0.9018], ["Zr", 0.2876, 0.0125, 0.876], ["Sc", 0.3599, 0.5364, 0.8149], ["Sc", 0.3011, 0.0113, 0.7638], ["O", 0.9732, 0.9882, 0.9603], ["O", 0.8631, 0.6471, 0.8426], ["Sc", 0.6886, 0.6535, 0.9303], ["O", 0.29, 0.8232, 0.8931], ["O", 0.1179, 0.8959, 0.7318], ["O", 0.2176, 0.3689, 0.7882], ["O", 0.8463, 0.2915, 0.7689], ["O", 0.3428, 0.6712, 0.6648], ["O", 0.1824, 0.3399, 0.6658], ["O", 0.2516, 0.4402, 0.8554], ["Sc", 0.4745, 0.9291, 0.8156], ["Sc", 0.2062, 0.5025, 0.6971], ["O", 0.6744, 0.2684, 0.7237], ["Sc", 0.5041, 0.2635, 0.8196], ["Sc", 0.7866, 0.4616, 0.7569], ["O", 0.9507, 0.1706, 0.9091], ["O", 0.014, 0.3693, 0.7173]]}, "structure_after_r2scan": {"lattice_angstrom": [[9.228, 5.328, 0.0], [-9.228, 5.328, 0.0], [0.0, 0.0, 43.641]], "sites_fractional": [["Si", 0.0061, 0.5037, 0.6282], ["Si", 0.168, 0.8337, 0.6278], ["Si", 0.0042, 0.0024, 0.6284], ["Si", 0.1702, 0.3334, 0.6283], ["Si", 0.3358, 0.6661, 0.6277], ["Si", 0.3354, 0.1665, 0.6274], ["Si", 0.5006, 0.4992, 0.6272], ["Si", 0.6692, 0.8322, 0.6279], ["Si", 0.5001, 0.9987, 0.6283], ["Si", 0.6664, 0.3311, 0.6283], ["Si", 0.8345, 0.6673, 0.6292], ["Si", 0.8343, 0.1661, 0.6289], ["C", 0.1699, 0.6682, 0.6133], ["C", 0.3351, 0.0, 0.6136], ["C", 0.1693, 0.1672, 0.6137], ["C", 0.3342, 0.4994, 0.6133], ["C", 0.5028, 0.8339, 0.6142], ["C", 0.5017, 0.3328, 0.6135], ["C", 0.6684, 0.6664, 0.6136], ["C", 0.8357, 0.0006, 0.6143], ["C", 0.6677, 0.1652, 0.6141], ["C", 0.8352, 0.4999, 0.6149], ["C", 0.0007, 0.834, 0.6143], ["C", 0.0017, 0.3333, 0.6147], ["Si", 0.167, 0.6668, 0.5703], ["Si", 0.3336, 0.9999, 0.5703], ["Si", 0.1671, 0.1667, 0.5703], ["Si", 0.3331, 0.4997, 0.5702], ["Si", 0.5005, 0.8335, 0.5705], ["Si", 0.5003, 0.3331, 0.5703], ["Si", 0.6671, 0.6667, 0.5704], ["Si", 0.8337, 0.0001, 0.5706], ["Si", 0.6668, 0.1662, 0.5706], ["Si", 0.8335, 0.5, 0.5709], ["Si", 0.9997, 0.8333, 0.5707], ["Si", 0.0001, 0.3332, 0.5708], ["C", 0.1667, 0.5, 0.5559], ["C", 0.3333, 0.8333, 0.5559], ["C", 0.1667, 1.0, 0.5559], ["C", 0.3333, 0.3333, 0.5559], ["C", 0.5, 0.6667, 0.5559], ["C", 0.5, 0.1667, 0.5559], ["C", 0.6667, 0.5, 0.5559], ["C", 0.8333, 0.8333, 0.5559], ["C", 0.6667, 1.0, 0.5559], ["C", 0.8333, 0.3333, 0.5559], ["C", 0.0, 0.6667, 0.5559], ["C", 0.0, 0.1667, 0.5559], ["Si", 0.1667, 0.5, 0.5126], ["Si", 0.3333, 0.8333, 0.5126], ["Si", 0.1667, 1.0, 0.5126], ["Si", 0.3333, 0.3333, 0.5126], ["Si", 0.5, 0.6667, 0.5126], ["Si", 0.5, 0.1667, 0.5126], ["Si", 0.6667, 0.5, 0.5126], ["Si", 0.8333, 0.8333, 0.5126], ["Si", 0.6667, 1.0, 0.5126], ["Si", 0.8333, 0.3333, 0.5126], ["Si", 0.0, 0.6667, 0.5126], ["Si", 0.0, 0.1667, 0.5126], ["C", 0.1667, 0.6667, 0.4981], ["C", 0.3333, 0.0, 0.4981], ["C", 0.1667, 0.1667, 0.4981], ["C", 0.3333, 0.5, 0.4981], ["C", 0.5, 0.8333, 0.4981], ["C", 0.5, 0.3333, 0.4981], ["C", 0.6667, 0.6667, 0.4981], ["C", 0.8333, 0.0, 0.4981], ["C", 0.6667, 0.1667, 0.4981], ["C", 0.8333, 0.5, 0.4981], ["C", 0.0, 0.8333, 0.4981], ["C", 0.0, 0.3333, 0.4981], ["Si", 0.1667, 0.6667, 0.4548], ["Si", 0.3333, 0.0, 0.4548], ["Si", 0.1667, 0.1667, 0.4548], ["Si", 0.3333, 0.5, 0.4548], ["Si", 0.5, 0.8333, 0.4548], ["Si", 0.5, 0.3333, 0.4548], ["Si", 0.6667, 0.6667, 0.4548], ["Si", 0.8333, 0.0, 0.4548], ["Si", 0.6667, 0.1667, 0.4548], ["Si", 0.8333, 0.5, 0.4548], ["Si", 0.0, 0.8333, 0.4548], ["Si", 0.0, 0.3333, 0.4548], ["C", 1.0, 0.5, 0.4406], ["C", 0.1667, 0.8333, 0.4406], ["C", 0.0, 0.0, 0.4406], ["C", 0.1667, 0.3333, 0.4406], ["C", 0.3333, 0.6667, 0.4406], ["C", 0.3333, 0.1667, 0.4406], ["C", 0.5, 0.5, 0.4406], ["C", 0.6667, 0.8333, 0.4406], ["C", 0.5, 1.0, 0.4406], ["C", 0.6667, 0.3333, 0.4406], ["C", 0.8333, 0.6667, 0.4406], ["C", 0.8333, 0.1667, 0.4406], ["Si", 1.0, 0.5, 0.3972], ["Si", 0.1667, 0.8333, 0.3972], ["Si", 0.0, 0.0, 0.3972], ["Si", 0.1667, 0.3333, 0.3972], ["Si", 0.3333, 0.6667, 0.3972], ["Si", 0.3333, 0.1667, 0.3972], ["Si", 0.5, 0.5, 0.3972], ["Si", 0.6667, 0.8333, 0.3972], ["Si", 0.5, 1.0, 0.3972], ["Si", 0.6667, 0.3333, 0.3972], ["Si", 0.8333, 0.6667, 0.3972], ["Si", 0.8333, 0.1667, 0.3972], ["C", 0.1667, 0.6667, 0.3827], ["C", 0.3333, 0.0, 0.3827], ["C", 0.1667, 0.1667, 0.3827], ["C", 0.3333, 0.5, 0.3827], ["C", 0.5, 0.8333, 0.3827], ["C", 0.5, 0.3333, 0.3827], ["C", 0.6667, 0.6667, 0.3827], ["C", 0.8333, 0.0, 0.3827], ["C", 0.6667, 0.1667, 0.3827], ["C", 0.8333, 0.5, 0.3827], ["C", 0.0, 0.8333, 0.3827], ["C", 0.0, 0.3333, 0.3827], ["H", 0.1667, 0.6667, 0.3582], ["H", 0.3333, 0.0, 0.3582], ["H", 0.1667, 0.1667, 0.3582], ["H", 0.3333, 0.5, 0.3582], ["H", 0.5, 0.8333, 0.3582], ["H", 0.5, 0.3333, 0.3582], ["H", 0.6667, 0.6667, 0.3582], ["H", 0.8333, 0.0, 0.3582], ["H", 0.6667, 0.1667, 0.3582], ["H", 0.8333, 0.5, 0.3582], ["H", 0.0, 0.8333, 0.3582], ["H", 0.0, 0.3333, 0.3582], ["Si", 0.9954, 0.4994, 0.0002], ["Si", 0.1709, 0.8348, 0.999], ["Si", 0.9943, 0.998, 0.9984], ["Si", 0.1599, 0.3329, 0.9994], ["Si", 0.3336, 0.6683, 0.9989], ["Si", 0.3295, 0.1652, 0.9999], ["Si", 0.4984, 0.4977, 0.9992], ["Si", 0.6631, 0.8293, 0.0002], ["Si", 0.501, 0.0027, 0.0011], ["Si", 0.6625, 0.3334, 0.999], ["Si", 0.8324, 0.6668, 0.0002], ["Si", 0.8301, 0.1673, 0.0012], ["C", 0.166, 0.6662, 0.0133], ["C", 0.3325, 0.0001, 0.0147], ["C", 0.1612, 0.1656, 0.0131], ["C", 0.3317, 0.4997, 0.0129], ["C", 0.4989, 0.8328, 0.0143], ["C", 0.4966, 0.3328, 0.0144], ["C", 0.6644, 0.6644, 0.0141], ["C", 0.8297, 0.9986, 0.0139], ["C", 0.6661, 0.1693, 0.0147], ["C", 0.8301, 0.5001, 0.0142], ["C", 0.0015, 0.8344, 0.0131], ["C", 0.9965, 0.3333, 0.0149], ["Si", 0.1668, 0.6667, 0.0572], ["Si", 0.3329, 0.9998, 0.0576], ["Si", 0.1652, 0.1662, 0.057], ["Si", 0.3331, 0.4999, 0.0571], ["Si", 0.4997, 0.8329, 0.0576], ["Si", 0.4995, 0.3334, 0.0574], ["Si", 0.6659, 0.6656, 0.0576], ["Si", 0.8328, 0.9997, 0.0575], ["Si", 0.6666, 0.1675, 0.0577], ["Si", 0.8324, 0.4997, 0.0574], ["Si", 0.0009, 0.8338, 0.0571], ["Si", 0.9993, 0.3332, 0.0578], ["C", 0.1667, 0.5, 0.072], ["C", 0.3333, 0.8333, 0.072], ["C", 0.1667, 1.0, 0.072], ["C", 0.3333, 0.3333, 0.072], ["C", 0.5, 0.6667, 0.072], ["C", 0.5, 0.1667, 0.072], ["C", 0.6667, 0.5, 0.072], ["C", 0.8333, 0.8333, 0.072], ["C", 0.6667, 1.0, 0.072], ["C", 0.8333, 0.3333, 0.072], ["C", 0.0, 0.6667, 0.072], ["C", 0.0, 0.1667, 0.072], ["Si", 0.1667, 0.5, 0.1154], ["Si", 0.3333, 0.8333, 0.1154], ["Si", 0.1667, 1.0, 0.1154], ["Si", 0.3333, 0.3333, 0.1154], ["Si", 0.5, 0.6667, 0.1154], ["Si", 0.5, 0.1667, 0.1154], ["Si", 0.6667, 0.5, 0.1154], ["Si", 0.8333, 0.8333, 0.1154], ["Si", 0.6667, 1.0, 0.1154], ["Si", 0.8333, 0.3333, 0.1154], ["Si", 0.0, 0.6667, 0.1154], ["Si", 0.0, 0.1667, 0.1154], ["C", 0.1667, 0.6667, 0.1298], ["C", 0.3333, 0.0, 0.1298], ["C", 0.1667, 0.1667, 0.1298], ["C", 0.3333, 0.5, 0.1298], ["C", 0.5, 0.8333, 0.1298], ["C", 0.5, 0.3333, 0.1298], ["C", 0.6667, 0.6667, 0.1298], ["C", 0.8333, 0.0, 0.1298], ["C", 0.6667, 0.1667, 0.1298], ["C", 0.8333, 0.5, 0.1298], ["C", 0.0, 0.8333, 0.1298], ["C", 0.0, 0.3333, 0.1298], ["Si", 0.1667, 0.6667, 0.1731], ["Si", 0.3333, 0.0, 0.1731], ["Si", 0.1667, 0.1667, 0.1731], ["Si", 0.3333, 0.5, 0.1731], ["Si", 0.5, 0.8333, 0.1731], ["Si", 0.5, 0.3333, 0.1731], ["Si", 0.6667, 0.6667, 0.1731], ["Si", 0.8333, 0.0, 0.1731], ["Si", 0.6667, 0.1667, 0.1731], ["Si", 0.8333, 0.5, 0.1731], ["Si", 0.0, 0.8333, 0.1731], ["Si", 0.0, 0.3333, 0.1731], ["C", 1.0, 0.5, 0.1874], ["C", 0.1667, 0.8333, 0.1874], ["C", 0.0, 0.0, 0.1874], ["C", 0.1667, 0.3333, 0.1874], ["C", 0.3333, 0.6667, 0.1874], ["C", 0.3333, 0.1667, 0.1874], ["C", 0.5, 0.5, 0.1874], ["C", 0.6667, 0.8333, 0.1874], ["C", 0.5, 1.0, 0.1874], ["C", 0.6667, 0.3333, 0.1874], ["C", 0.8333, 0.6667, 0.1874], ["C", 0.8333, 0.1667, 0.1874], ["Si", 1.0, 0.5, 0.2308], ["Si", 0.1667, 0.8333, 0.2308], ["Si", 0.0, 0.0, 0.2308], ["Si", 0.1667, 0.3333, 0.2308], ["Si", 0.3333, 0.6667, 0.2308], ["Si", 0.3333, 0.1667, 0.2308], ["Si", 0.5, 0.5, 0.2308], ["Si", 0.6667, 0.8333, 0.2308], ["Si", 0.5, 1.0, 0.2308], ["Si", 0.6667, 0.3333, 0.2308], ["Si", 0.8333, 0.6667, 0.2308], ["Si", 0.8333, 0.1667, 0.2308], ["C", 0.1667, 0.6667, 0.2452], ["C", 0.3333, 0.0, 0.2452], ["C", 0.1667, 0.1667, 0.2452], ["C", 0.3333, 0.5, 0.2452], ["C", 0.5, 0.8333, 0.2452], ["C", 0.5, 0.3333, 0.2452], ["C", 0.6667, 0.6667, 0.2452], ["C", 0.8333, 0.0, 0.2452], ["C", 0.6667, 0.1667, 0.2452], ["C", 0.8333, 0.5, 0.2452], ["C", 0.0, 0.8333, 0.2452], ["C", 0.0, 0.3333, 0.2452], ["H", 0.1667, 0.6667, 0.2697], ["H", 0.3333, 0.0, 0.2697], ["H", 0.1667, 0.1667, 0.2697], ["H", 0.3333, 0.5, 0.2697], ["H", 0.5, 0.8333, 0.2697], ["H", 0.5, 0.3333, 0.2697], ["H", 0.6667, 0.6667, 0.2697], ["H", 0.8333, 0.0, 0.2697], ["H", 0.6667, 0.1667, 0.2697], ["H", 0.8333, 0.5, 0.2697], ["H", 0.0, 0.8333, 0.2697], ["H", 0.0, 0.3333, 0.2697], ["O", 0.4551, 0.1126, 0.9048], ["O", 0.3318, 0.1929, 0.7858], ["O", 0.1006, 0.9828, 0.9], ["Sc", 0.0378, 0.2699, 0.7564], ["Zr", 0.6498, 0.098, 0.7562], ["Zr", 0.6498, 0.6236, 0.6954], ["O", 0.5057, 0.0917, 0.7869], ["O", 0.6009, 0.4818, 0.7293], ["Sc", 0.3896, 0.8608, 0.935], ["Sc", 0.6294, 0.1381, 0.8763], ["Zr", 0.8378, 0.9957, 0.6944], ["O", 0.7831, 0.7957, 0.7842], ["O", 0.3434, 0.6763, 0.9605], ["O", 0.6519, 0.3119, 0.8518], ["O", 0.4385, 0.9871, 0.7275], ["O", 0.6642, 0.9986, 0.846], ["O", 0.8963, 0.6807, 0.9041], ["O", 0.018, 0.5105, 0.6661], ["O", 0.4157, 0.7162, 0.8401], ["Sc", 0.8544, 0.3595, 0.6932], ["Sc", 0.5984, 0.8109, 0.8734], ["O", 0.4525, 0.6177, 0.8978], ["O", 0.8299, 0.6683, 0.667], ["Sc", 0.6217, 0.7707, 0.7549], ["Sc", 0.8003, 0.962, 0.8169], ["Sc", 0.4411, 0.8214, 0.699], ["O", 0.4933, 0.9968, 0.6667], ["O", 0.6649, 0.8201, 0.9622], ["O", 0.3555, 0.1861, 0.7254], ["O", 0.8321, 0.1669, 0.9628], ["O", 0.3043, 0.3118, 0.9105], ["O", 0.7697, 0.8307, 0.9042], ["Sc", 0.4287, 0.424, 0.8749], ["Sc", 0.0185, 0.8367, 0.9373], ["Sc", 0.3156, 0.4863, 0.9359], ["O", 0.8324, 0.1625, 0.6674], ["O", 0.9866, 0.0481, 0.8464], ["O", 0.7974, 0.8103, 0.7218], ["Sc", 0.1964, 0.1892, 0.6966], ["Sc", 0.7871, 0.4825, 0.879], ["O", 0.5061, 0.0038, 0.9641], ["O", 0.9832, 0.4897, 0.963], ["O", 0.1823, 0.8373, 0.9605], ["O", 0.1657, 0.8338, 0.665], ["O", 0.6602, 0.315, 0.6662], ["Zr", 0.4892, 0.1561, 0.6962], ["O", 0.8987, 0.6151, 0.7831], ["O", 0.6064, 0.9571, 0.9078], ["O", 0.1109, 0.8601, 0.8481], ["Sc", 0.7077, 0.6051, 0.8097], ["O", 0.6508, 0.3334, 0.962], ["O", 0.2713, 0.8186, 0.7921], ["O", 0.8881, 0.5398, 0.7176], ["O", 0.6213, 0.9213, 0.7845], ["Zr", 0.0681, 0.7248, 0.8123], ["O", 0.338, 0.1662, 0.6655], ["Sc", 0.1444, 0.1332, 0.8113], ["O", 0.0104, 0.0962, 0.725], ["O", 0.1478, 0.3454, 0.962], ["O", 0.6121, 0.399, 0.7854], ["Zr", 0.2368, 0.6066, 0.8713], ["Zr", 0.7854, 0.9913, 0.9332], ["Zr", 0.0671, 0.7196, 0.7024], ["O", 0.8357, 0.6775, 0.9624], ["Sc", 0.4815, 0.2748, 0.9346], ["O", 0.6778, 0.8327, 0.6661], ["O", 0.4407, 0.0404, 0.8451], ["O", 0.2922, 0.1841, 0.8529], ["Zr", 0.9601, 0.3463, 0.9317], ["Zr", 0.4155, 0.3748, 0.7567], ["O", 0.1039, 0.9376, 0.7904], ["O", 0.3272, 0.1634, 0.9631], ["O", 0.26, 0.3682, 0.7264], ["O", 0.2275, 0.6861, 0.7151], ["Sc", 0.9166, 0.8217, 0.8682], ["O", 0.7263, 0.7802, 0.8434], ["O", 0.8103, 0.3234, 0.9001], ["O", 0.4889, 0.5814, 0.7776], ["O", 0.5025, 0.4669, 0.8314], ["O", 0.1469, 0.4844, 0.9096], ["O", 0.6778, 0.9738, 0.7237], ["O", 0.5004, 0.6806, 0.7157], ["O", 0.9633, 0.0851, 0.7841], ["Sc", 0.1168, 0.1761, 0.8844], ["O", 0.1045, 0.5884, 0.8387], ["O", 0.0104, 0.0194, 0.6664], ["O", 0.4991, 0.499, 0.9602], ["O", 0.5048, 0.4996, 0.6645], ["Sc", 0.962, 0.914, 0.7566], ["O", 0.6084, 0.4629, 0.9023], ["Zr", 0.2801, 0.9944, 0.8757], ["Sc", 0.3526, 0.5172, 0.815], ["Sc", 0.293, 0.9925, 0.7636], ["O", 0.9716, 0.9798, 0.9604], ["O", 0.8541, 0.6291, 0.8426], ["Sc", 0.6838, 0.6397, 0.9307], ["O", 0.285, 0.8062, 0.8927], ["O", 0.1111, 0.88, 0.7318], ["O", 0.2095, 0.3489, 0.7884], ["O", 0.8382, 0.2709, 0.7687], ["O", 0.3402, 0.6642, 0.6649], ["O", 0.1788, 0.3329, 0.6661], ["O", 0.2462, 0.4226, 0.8558], ["Sc", 0.4673, 0.9107, 0.8154], ["Sc", 0.2095, 0.4948, 0.6978], ["O", 0.6719, 0.2545, 0.7234], ["Sc", 0.4957, 0.244, 0.8196], ["Sc", 0.7794, 0.4425, 0.7565], ["O", 0.9509, 0.1602, 0.9094], ["O", 0.0136, 0.3624, 0.7176]]}, "definitions": "The barrier for holes is the channel's valence edge less the insulator's, and that for electrons is the insulator's conduction edge less the channel's. By our own rule, the glass's valence edge passes over one filled level for every 20 anions, which in oxides usually puts it 0.2 to 0.7 eV under the highest, and with nitrogen can put it further. Its conduction edge passes over up to as many empty levels that are spread over fewer than ten atoms.", "run_times": ["r²SCAN and HSE06 on the channel's crystal (8 atoms): 8 s on 16 vCPUs (Intel Xeon).", "melt, quench and vibrations of the glass with PET-MAD, 6 runs (106 atoms): 1,448 to 1,593 s each on 4 vCPUs (AMD EPYC, Intel Xeon).", "r²SCAN relaxation of the glass in the DFT code, 6 runs (106 atoms): 140 to 406 s each on 16 vCPUs (AMD EPYC, Intel Xeon).", "levels of the glass in the DFT code, once with HSE06 and twice with dielectric-dependent PBE0, 6 runs (106 atoms): 230 to 471 s each on 16 vCPUs (AMD EPYC, Intel Xeon).", "melt and quench of the insulator on the channel with PET-MAD, 10 runs (278 atoms): 584 to 1,831 s each on 16 vCPUs (AMD EPYC, Intel Xeon).", "r²SCAN relaxation of the stack in the DFT code, 10 runs (374 atoms): 157 to 409 s each on 16 vCPUs (AMD EPYC)."]}